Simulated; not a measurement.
{"series": "Added H atoms in amorphous In–Sn oxide (In:Sn = 9:1)", "what_changes": "the site", "about": "These values are gathered from the members' own records, and the series may have further members that aren't given here. A pair of members is compared in the methods that have both. The methods disagree on it if two put it in opposite orders, each by more than any stated margin, and it's otherwise too close to tell if one is within that margin. Signs are counted likewise. A percentage is null where the mean size is within the margin. Agreement between methods doesn't show that they're right.", "quantities": [{"quantity": "the level (+1/−1) from the conduction edge, in eV", "methods_and_checks": ["Plane-wave PAW DFT, in periodic amorphous cells of 52 to 72 metal atoms that a learned potential quenched and r²SCAN relaxed. r²SCAN found the structures, and the hybrids are single points there. DD-PBE0 has 1/ε∞ of exact exchange, and HISS is a double range-separated hybrid. \"HSE06, relaxed\" is no single point, but has each structure converged again in HSE06. At each charge DFT relaxed starting structures about the site, and for a full shell that stayed there a learned potential proposed more. The lowest form at the site was taken, which needn't be the lowest in the cell. Where hops were searched, it then settled, step by step, into any lower minimum that it reaches with its electrons kept, either over less than 0.2 eV or, if that minimum is no hop away, by a way no higher than its lowest hop. Values are for the settled form unless they say otherwise. H was searched throughout one sphere, of radius 3.5 Å about an O, so its forms lie at different places. At +1 it's a hydroxyl. At −1 it was searched as H⁻ on metal, and separately as a hydroxyl beside two electrons that metals trap within 4.2 Å of the H, and a level takes the lower of those in each method unless it says otherwise. That second search mostly began by drawing two metals together as the O between them made way, or by making room for a lone pair on any Sn, Sb or Ge. It had no learned potential, hops or settling, so how fast its form arises is unknown, and charge 0 wasn't started from it. A formation energy has the Fermi level at the conduction edge, counts O from ½O₂ and H from ½H₂ at rest, and has Kumagai and Oba's correction for a charge's images. A level (q/q′) is the Fermi level at which those charges tie. Levels are counted from the same method's conduction edge in the perfect cell, with its atoms at rest, so a negative one is in the gap and a positive one in the band. A site that has no such form, as one that traps nothing, has no value. A random sample of defects was repeated, across some tens of amorphous oxides of In or Sn with various other cations. From each method's conduction edge, 136 levels lay on average 0.53 eV higher in r²SCAN than in the RPA with G₀W₀'s edge, and 0.38 higher in HSE06 (20 and 14% of G₀W₀'s gap). DD-PBE0's and HISS's differed from the RPA's by 2 and 4% of it (root mean squares), though their gaps are 19 and 23% wider. None of those was a one-electron level, or that of a hydroxyl's own search. Shallow forms may ionise in a larger cell. Nothing that this method gives for defects in this film has been checked against measurements. Against six measured amorphous oxides with Sn or Mg, HSE06's gaps were on average 31% too narrow, and HISS's and DD-PBE0's 12 and 15% off (root mean squares). What follows is of the same method in oxides of In, Ga and Zn alone. We found no measured thermodynamic level or formation energy of this defect in an amorphous film, so those and their trends with composition are unchecked. r²SCAN and HSE06 make H a shallow donor in crystalline ZnO, In₂O₃ and β-Ga₂O₃, as H or muonium is observed to be, while DD-PBE0 and HISS put its (+1/−1) level 0.3 eV under β-Ga₂O₃'s conduction edge. In dense amorphous InGaZnO₄ each method makes the lowest H⁺ stabler than the lowest H⁻ up to the conduction edge, in all eight cells, and in HSE06 no neutral atom was stable at any of 58 sites, as measured carriers and muons imply. A hydroxyl beside two trapped electrons, which was searched after that check, is stabler than the cell's lowest H⁺ at the edge in one of them in DD-PBE0 and HISS, and in none in r²SCAN or HSE06. With no bar set, H⁻'s filled level there (at the 50 or so sites where it stood out from the valence band) was on average 27% shallower in HSE06 than a measured state that grows with H but may be OH's, and 3 to 6% deeper in HISS and DD-PBE0. Five of hydrogen's harmonic wavenumbers in crystalline ZnO and In₂O₃ were 5.3% from measured ones in r²SCAN (root mean square, with the stretches' anharmonicity taken out), which just misses our bar of 5%. HSE06's gap of amorphous InGaZnO₄ is 21% under measured ones, and DD-PBE0's and HISS's are 8 to 9% over."], "members": [{"member": "cell 1, site 117", "r²SCAN": 1.17, "HSE06": 1.04, "DD-PBE0": 0.77, "HISS": 0.73, "HSE06, relaxed": 1.0}, {"member": "cell 1, site 131", "note": "Its trapped form is shallow in r²SCAN.", "r²SCAN": 1.33, "HSE06": 1.17, "DD-PBE0": 0.9, "HISS": 0.84, "HSE06, relaxed": 1.13}, {"member": "cell 1, site 65", "note": "Its trapped form is shallow in r²SCAN.", "r²SCAN": 1.38, "HSE06": 1.16, "DD-PBE0": 0.9, "HISS": 0.79, "HSE06, relaxed": 1.07}, {"member": "cell 2, site 109", "note": "Its trapped form is shallow in r²SCAN.", "r²SCAN": 1.27, "HSE06": 1.08, "DD-PBE0": 0.81, "HISS": 0.68, "HSE06, relaxed": 1.04}, {"member": "cell 2, site 64", "note": "Its trapped form is shallow in r²SCAN.", "r²SCAN": 1.23, "HSE06": 1.0, "DD-PBE0": 0.74, "HISS": 0.56, "HSE06, relaxed": 0.95}, {"member": "cell 2, site 69", "note": "Its trapped form is shallow in r²SCAN.", "r²SCAN": 1.05, "HSE06": 0.89, "DD-PBE0": 0.62, "HISS": 0.55}, {"member": "cell 3, site 117", "r²SCAN": 1.44, "HSE06": 1.26, "DD-PBE0": 0.99, "HISS": 0.92}, {"member": "cell 3, site 134", "r²SCAN": 1.37, "HSE06": 1.32, "DD-PBE0": 1.04, "HISS": 0.92, "HSE06, relaxed": 1.27}, {"member": "cell 3, site 68", "r²SCAN": 1.8, "HSE06": 1.6, "DD-PBE0": 1.33, "HISS": 1.18, "HSE06, relaxed": 1.55}, {"member": "cell 4, site 101", "note": "Its trapped form is shallow in r²SCAN.", "r²SCAN": 1.2, "HSE06": 1.12, "DD-PBE0": 0.84, "HISS": 0.76}, {"member": "cell 4, site 76", "note": "Its trapped form is shallow in r²SCAN.", "r²SCAN": 1.41, "HSE06": 1.36, "DD-PBE0": 1.08, "HISS": 1.16, "HSE06, relaxed": 1.31}, {"member": "cell 4, site 77", "HSE06": 1.12, "DD-PBE0": 0.84, "HISS": 0.82, "HSE06, relaxed": 1.08}, {"member": "cell 5, site 123", "r²SCAN": 1.6, "HSE06": 1.53, "DD-PBE0": 1.26, "HSE06, relaxed": 1.49}, {"member": "cell 5, site 128", "note": "Its trapped form is shallow in r²SCAN.", "r²SCAN": 1.53, "HSE06": 1.4, "DD-PBE0": 1.13, "HISS": 1.11, "HSE06, relaxed": 1.35}, {"member": "cell 5, site 148", "note": "Its trapped form is shallow in r²SCAN.", "r²SCAN": 1.65, "HSE06": 1.59, "DD-PBE0": 1.32, "HSE06, relaxed": 1.55}, {"member": "cell 6, site 117", "note": "Its trapped form is shallow in r²SCAN.", "r²SCAN": 0.83, "HSE06": 0.7, "DD-PBE0": 0.43, "HISS": 0.36, "HSE06, relaxed": 0.68}, {"member": "cell 6, site 152", "note": "Its trapped form is shallow in r²SCAN.", "r²SCAN": 1.68, "HSE06": 1.54, "DD-PBE0": 1.28, "HISS": 1.26, "HSE06, relaxed": 1.48}, {"member": "cell 6, site 80", "r²SCAN": 1.85, "HSE06": 1.79, "DD-PBE0": 1.52, "HSE06, relaxed": 1.74}]}, {"quantity": "the level (+1/−1) from the conduction edge once each charge has made the most downhill of its lowest few hops, if any, in eV", "methods_and_checks": ["Plane-wave PAW DFT, in periodic amorphous cells of 52 to 72 metal atoms that a learned potential quenched and r²SCAN relaxed. r²SCAN found the structures, and the hybrids are single points there. DD-PBE0 has 1/ε∞ of exact exchange, and HISS is a double range-separated hybrid. \"HSE06, relaxed\" is no single point, but has each structure converged again in HSE06. At each charge DFT relaxed starting structures about the site, and for a full shell that stayed there a learned potential proposed more. The lowest form at the site was taken, which needn't be the lowest in the cell. Where hops were searched, it then settled, step by step, into any lower minimum that it reaches with its electrons kept, either over less than 0.2 eV or, if that minimum is no hop away, by a way no higher than its lowest hop. Values are for the settled form unless they say otherwise. H was searched throughout one sphere, of radius 3.5 Å about an O, so its forms lie at different places. At +1 it's a hydroxyl. At −1 it was searched as H⁻ on metal, and separately as a hydroxyl beside two electrons that metals trap within 4.2 Å of the H, and a level takes the lower of those in each method unless it says otherwise. That second search mostly began by drawing two metals together as the O between them made way, or by making room for a lone pair on any Sn, Sb or Ge. It had no learned potential, hops or settling, so how fast its form arises is unknown, and charge 0 wasn't started from it. A formation energy has the Fermi level at the conduction edge, counts O from ½O₂ and H from ½H₂ at rest, and has Kumagai and Oba's correction for a charge's images. A level (q/q′) is the Fermi level at which those charges tie. Levels are counted from the same method's conduction edge in the perfect cell, with its atoms at rest, so a negative one is in the gap and a positive one in the band. A site that has no such form, as one that traps nothing, has no value. A random sample of defects was repeated, across some tens of amorphous oxides of In or Sn with various other cations. From each method's conduction edge, 136 levels lay on average 0.53 eV higher in r²SCAN than in the RPA with G₀W₀'s edge, and 0.38 higher in HSE06 (20 and 14% of G₀W₀'s gap). DD-PBE0's and HISS's differed from the RPA's by 2 and 4% of it (root mean squares), though their gaps are 19 and 23% wider. None of those was a one-electron level, or that of a hydroxyl's own search. Shallow forms may ionise in a larger cell. Nothing that this method gives for defects in this film has been checked against measurements. Against six measured amorphous oxides with Sn or Mg, HSE06's gaps were on average 31% too narrow, and HISS's and DD-PBE0's 12 and 15% off (root mean squares). What follows is of the same method in oxides of In, Ga and Zn alone. We found no measured thermodynamic level or formation energy of this defect in an amorphous film, so those and their trends with composition are unchecked. r²SCAN and HSE06 make H a shallow donor in crystalline ZnO, In₂O₃ and β-Ga₂O₃, as H or muonium is observed to be, while DD-PBE0 and HISS put its (+1/−1) level 0.3 eV under β-Ga₂O₃'s conduction edge. In dense amorphous InGaZnO₄ each method makes the lowest H⁺ stabler than the lowest H⁻ up to the conduction edge, in all eight cells, and in HSE06 no neutral atom was stable at any of 58 sites, as measured carriers and muons imply. A hydroxyl beside two trapped electrons, which was searched after that check, is stabler than the cell's lowest H⁺ at the edge in one of them in DD-PBE0 and HISS, and in none in r²SCAN or HSE06. With no bar set, H⁻'s filled level there (at the 50 or so sites where it stood out from the valence band) was on average 27% shallower in HSE06 than a measured state that grows with H but may be OH's, and 3 to 6% deeper in HISS and DD-PBE0. Five of hydrogen's harmonic wavenumbers in crystalline ZnO and In₂O₃ were 5.3% from measured ones in r²SCAN (root mean square, with the stretches' anharmonicity taken out), which just misses our bar of 5%. HSE06's gap of amorphous InGaZnO₄ is 21% under measured ones, and DD-PBE0's and HISS's are 8 to 9% over."], "members": [{"member": "cell 1, site 117", "r²SCAN": 1.17, "HSE06": 1.04, "DD-PBE0": 0.77, "HISS": 0.73, "HSE06, relaxed": 1.0}, {"member": "cell 1, site 131", "note": "Its trapped form is shallow in r²SCAN.", "r²SCAN": 1.33, "HSE06": 1.17, "DD-PBE0": 0.9, "HISS": 0.84, "HSE06, relaxed": 1.13}, {"member": "cell 1, site 65", "note": "Its trapped form is shallow in r²SCAN.", "r²SCAN": 1.38, "HSE06": 1.16, "DD-PBE0": 0.9, "HISS": 0.79, "HSE06, relaxed": 1.07}, {"member": "cell 2, site 109", "note": "Its trapped form is shallow in r²SCAN.", "r²SCAN": 1.34, "HSE06": 1.12, "DD-PBE0": 0.85, "HISS": 0.69, "HSE06, relaxed": 1.08}, {"member": "cell 2, site 64", "note": "Its trapped form is shallow in r²SCAN.", "r²SCAN": 1.23, "HSE06": 1.0, "DD-PBE0": 0.74, "HISS": 0.56, "HSE06, relaxed": 0.95}, {"member": "cell 2, site 69", "note": "Its trapped form is shallow in r²SCAN.", "r²SCAN": 1.05, "HSE06": 0.89, "DD-PBE0": 0.62, "HISS": 0.55}, {"member": "cell 3, site 117", "r²SCAN": 1.44, "HSE06": 1.26, "DD-PBE0": 0.99, "HISS": 0.92}, {"member": "cell 3, site 134", "r²SCAN": 1.37, "HSE06": 1.32, "DD-PBE0": 1.04, "HISS": 0.92, "HSE06, relaxed": 1.27}, {"member": "cell 3, site 68", "r²SCAN": 1.8, "HSE06": 1.6, "DD-PBE0": 1.33, "HISS": 1.18, "HSE06, relaxed": 1.55}, {"member": "cell 4, site 101", "note": "Its trapped form is shallow in r²SCAN.", "r²SCAN": 1.26, "HSE06": 1.16, "DD-PBE0": 0.88, "HISS": 0.78}, {"member": "cell 4, site 76", "note": "Its trapped form is shallow in r²SCAN.", "r²SCAN": 1.41, "HSE06": 1.36, "DD-PBE0": 1.08, "HISS": 1.16, "HSE06, relaxed": 1.31}, {"member": "cell 4, site 77", "HSE06": 1.12, "DD-PBE0": 0.84, "HISS": 0.82, "HSE06, relaxed": 1.08}, {"member": "cell 5, site 123", "r²SCAN": 1.6, "HSE06": 1.53, "DD-PBE0": 1.26, "HSE06, relaxed": 1.49}, {"member": "cell 5, site 128", "note": "Its trapped form is shallow in r²SCAN.", "r²SCAN": 1.53, "HSE06": 1.4, "DD-PBE0": 1.13, "HISS": 1.11, "HSE06, relaxed": 1.35}, {"member": "cell 5, site 148", "note": "Its trapped form is shallow in r²SCAN.", "r²SCAN": 1.65, "HSE06": 1.59, "DD-PBE0": 1.32, "HSE06, relaxed": 1.55}, {"member": "cell 6, site 117", "note": "Its trapped form is shallow in r²SCAN.", "r²SCAN": 0.83, "HSE06": 0.7, "DD-PBE0": 0.43, "HISS": 0.36, "HSE06, relaxed": 0.68}, {"member": "cell 6, site 152", "note": "Its trapped form is shallow in r²SCAN.", "r²SCAN": 1.68, "HSE06": 1.54, "DD-PBE0": 1.28, "HISS": 1.26, "HSE06, relaxed": 1.48}, {"member": "cell 6, site 80", "r²SCAN": 1.85, "HSE06": 1.79, "DD-PBE0": 1.52, "HSE06, relaxed": 1.74}]}, {"quantity": "the formation energy at charge +1, in eV", "methods_and_checks": ["Plane-wave PAW DFT, in periodic amorphous cells of 52 to 72 metal atoms that a learned potential quenched and r²SCAN relaxed. r²SCAN found the structures, and the hybrids are single points there. DD-PBE0 has 1/ε∞ of exact exchange, and HISS is a double range-separated hybrid. \"HSE06, relaxed\" is no single point, but has each structure converged again in HSE06. At each charge DFT relaxed starting structures about the site, and for a full shell that stayed there a learned potential proposed more. The lowest form at the site was taken, which needn't be the lowest in the cell. Where hops were searched, it then settled, step by step, into any lower minimum that it reaches with its electrons kept, either over less than 0.2 eV or, if that minimum is no hop away, by a way no higher than its lowest hop. Values are for the settled form unless they say otherwise. H was searched throughout one sphere, of radius 3.5 Å about an O, so its forms lie at different places. At +1 it's a hydroxyl. At −1 it was searched as H⁻ on metal, and separately as a hydroxyl beside two electrons that metals trap within 4.2 Å of the H, and a level takes the lower of those in each method unless it says otherwise. That second search mostly began by drawing two metals together as the O between them made way, or by making room for a lone pair on any Sn, Sb or Ge. It had no learned potential, hops or settling, so how fast its form arises is unknown, and charge 0 wasn't started from it. A formation energy has the Fermi level at the conduction edge, counts O from ½O₂ and H from ½H₂ at rest, and has Kumagai and Oba's correction for a charge's images. A level (q/q′) is the Fermi level at which those charges tie. Levels are counted from the same method's conduction edge in the perfect cell, with its atoms at rest, so a negative one is in the gap and a positive one in the band. A site that has no such form, as one that traps nothing, has no value. A random sample of defects was repeated, across some tens of amorphous oxides of In or Sn with various other cations. From each method's conduction edge, 136 levels lay on average 0.53 eV higher in r²SCAN than in the RPA with G₀W₀'s edge, and 0.38 higher in HSE06 (20 and 14% of G₀W₀'s gap). DD-PBE0's and HISS's differed from the RPA's by 2 and 4% of it (root mean squares), though their gaps are 19 and 23% wider. None of those was a one-electron level, or that of a hydroxyl's own search. Shallow forms may ionise in a larger cell. Nothing that this method gives for defects in this film has been checked against measurements. Against six measured amorphous oxides with Sn or Mg, HSE06's gaps were on average 31% too narrow, and HISS's and DD-PBE0's 12 and 15% off (root mean squares). What follows is of the same method in oxides of In, Ga and Zn alone. We found no measured thermodynamic level or formation energy of this defect in an amorphous film, so those and their trends with composition are unchecked. r²SCAN and HSE06 make H a shallow donor in crystalline ZnO, In₂O₃ and β-Ga₂O₃, as H or muonium is observed to be, while DD-PBE0 and HISS put its (+1/−1) level 0.3 eV under β-Ga₂O₃'s conduction edge. In dense amorphous InGaZnO₄ each method makes the lowest H⁺ stabler than the lowest H⁻ up to the conduction edge, in all eight cells, and in HSE06 no neutral atom was stable at any of 58 sites, as measured carriers and muons imply. A hydroxyl beside two trapped electrons, which was searched after that check, is stabler than the cell's lowest H⁺ at the edge in one of them in DD-PBE0 and HISS, and in none in r²SCAN or HSE06. With no bar set, H⁻'s filled level there (at the 50 or so sites where it stood out from the valence band) was on average 27% shallower in HSE06 than a measured state that grows with H but may be OH's, and 3 to 6% deeper in HISS and DD-PBE0. Five of hydrogen's harmonic wavenumbers in crystalline ZnO and In₂O₃ were 5.3% from measured ones in r²SCAN (root mean square, with the stretches' anharmonicity taken out), which just misses our bar of 5%. HSE06's gap of amorphous InGaZnO₄ is 21% under measured ones, and DD-PBE0's and HISS's are 8 to 9% over."], "members": [{"member": "cell 1, site 117", "note": "Its own metals are In3.", "r²SCAN": -1.48, "HSE06": -1.41, "DD-PBE0": -1.14, "HISS": -1.13, "HSE06, relaxed": -1.35}, {"member": "cell 1, site 131", "note": "Its own metals are In3.", "r²SCAN": -1.62, "HSE06": -1.45, "DD-PBE0": -1.19, "HISS": -1.09, "HSE06, relaxed": -1.45}, {"member": "cell 1, site 65", "note": "Its own metals are In2Sn.", "r²SCAN": -1.34, "HSE06": -1.21, "DD-PBE0": -0.93, "HISS": -0.82, "HSE06, relaxed": -1.16}, {"member": "cell 2, site 109", "note": "Its own metals are In2Sn.", "r²SCAN": -1.39, "HSE06": -1.28, "DD-PBE0": -1.01, "HISS": -0.89, "HSE06, relaxed": -1.25}, {"member": "cell 2, site 64", "note": "Its own metals are In3.", "r²SCAN": -1.33, "HSE06": -1.24, "DD-PBE0": -0.97, "HISS": -0.89, "HSE06, relaxed": -1.21}, {"member": "cell 2, site 69", "note": "Its own metals are In3.", "r²SCAN": -1.37, "HSE06": -1.08, "DD-PBE0": -0.83, "HISS": -0.52}, {"member": "cell 3, site 117", "note": "Its own metals are In3.", "r²SCAN": -1.35, "HSE06": -1.24, "DD-PBE0": -0.97, "HISS": -0.87, "HSE06, relaxed": -1.2}, {"member": "cell 3, site 134", "note": "Its own metals are InSn.", "HSE06": -1.13, "DD-PBE0": -0.86, "HISS": -0.7, "HSE06, relaxed": -1.07}, {"member": "cell 3, site 68", "note": "Its own metals are In2.", "r²SCAN": -1.63, "HSE06": -1.39, "DD-PBE0": -1.12, "HISS": -0.91, "HSE06, relaxed": -1.35}, {"member": "cell 4, site 101", "note": "Its own metals are In3.", "HSE06": -1.1, "DD-PBE0": -0.83, "HISS": -0.69, "HSE06, relaxed": -0.99}, {"member": "cell 4, site 76", "note": "Its own metals are In2Sn.", "r²SCAN": -1.45, "HSE06": -1.34, "DD-PBE0": -1.07, "HISS": -0.94, "HSE06, relaxed": -1.25}, {"member": "cell 4, site 77", "note": "Its own metals are In3.", "r²SCAN": -1.49, "HSE06": -1.35, "DD-PBE0": -1.08, "HISS": -0.96, "HSE06, relaxed": -1.3}, {"member": "cell 5, site 123", "note": "Its own metals are In3.", "r²SCAN": -1.13, "HSE06": -1.08, "DD-PBE0": -0.8, "HISS": -0.76, "HSE06, relaxed": -1.04}, {"member": "cell 5, site 128", "note": "Its own metals are In2Sn.", "r²SCAN": -1.26, "HSE06": -1.16, "DD-PBE0": -0.89, "HISS": -0.8, "HSE06, relaxed": -1.11}, {"member": "cell 5, site 148", "note": "Its own metals are In3.", "r²SCAN": -1.26, "HSE06": -1.26, "DD-PBE0": -0.99, "HISS": -1.02, "HSE06, relaxed": -1.23}, {"member": "cell 6, site 117", "note": "Its own metals are In2.", "r²SCAN": -1.2, "HSE06": -1.12, "DD-PBE0": -0.85, "HISS": -0.79, "HSE06, relaxed": -1.13}, {"member": "cell 6, site 152", "note": "Its own metals are InSn.", "r²SCAN": -1.23, "HSE06": -1.08, "DD-PBE0": -0.81, "HISS": -0.67, "HSE06, relaxed": -1.03}, {"member": "cell 6, site 80", "note": "Its own metals are In3.", "r²SCAN": -1.72, "HSE06": -1.65, "DD-PBE0": -1.38, "HISS": -1.35, "HSE06, relaxed": -1.6}]}, {"quantity": "the formation energy at charge −1, in eV", "methods_and_checks": ["Plane-wave PAW DFT, in periodic amorphous cells of 52 to 72 metal atoms that a learned potential quenched and r²SCAN relaxed. r²SCAN found the structures, and the hybrids are single points there. DD-PBE0 has 1/ε∞ of exact exchange, and HISS is a double range-separated hybrid. \"HSE06, relaxed\" is no single point, but has each structure converged again in HSE06. At each charge DFT relaxed starting structures about the site, and for a full shell that stayed there a learned potential proposed more. The lowest form at the site was taken, which needn't be the lowest in the cell. Where hops were searched, it then settled, step by step, into any lower minimum that it reaches with its electrons kept, either over less than 0.2 eV or, if that minimum is no hop away, by a way no higher than its lowest hop. Values are for the settled form unless they say otherwise. H was searched throughout one sphere, of radius 3.5 Å about an O, so its forms lie at different places. At +1 it's a hydroxyl. At −1 it was searched as H⁻ on metal, and separately as a hydroxyl beside two electrons that metals trap within 4.2 Å of the H, and a level takes the lower of those in each method unless it says otherwise. That second search mostly began by drawing two metals together as the O between them made way, or by making room for a lone pair on any Sn, Sb or Ge. It had no learned potential, hops or settling, so how fast its form arises is unknown, and charge 0 wasn't started from it. A formation energy has the Fermi level at the conduction edge, counts O from ½O₂ and H from ½H₂ at rest, and has Kumagai and Oba's correction for a charge's images. A level (q/q′) is the Fermi level at which those charges tie. Levels are counted from the same method's conduction edge in the perfect cell, with its atoms at rest, so a negative one is in the gap and a positive one in the band. A site that has no such form, as one that traps nothing, has no value. A random sample of defects was repeated, across some tens of amorphous oxides of In or Sn with various other cations. From each method's conduction edge, 136 levels lay on average 0.53 eV higher in r²SCAN than in the RPA with G₀W₀'s edge, and 0.38 higher in HSE06 (20 and 14% of G₀W₀'s gap). DD-PBE0's and HISS's differed from the RPA's by 2 and 4% of it (root mean squares), though their gaps are 19 and 23% wider. None of those was a one-electron level, or that of a hydroxyl's own search. Shallow forms may ionise in a larger cell. Nothing that this method gives for defects in this film has been checked against measurements. Against six measured amorphous oxides with Sn or Mg, HSE06's gaps were on average 31% too narrow, and HISS's and DD-PBE0's 12 and 15% off (root mean squares). What follows is of the same method in oxides of In, Ga and Zn alone. We found no measured thermodynamic level or formation energy of this defect in an amorphous film, so those and their trends with composition are unchecked. r²SCAN and HSE06 make H a shallow donor in crystalline ZnO, In₂O₃ and β-Ga₂O₃, as H or muonium is observed to be, while DD-PBE0 and HISS put its (+1/−1) level 0.3 eV under β-Ga₂O₃'s conduction edge. In dense amorphous InGaZnO₄ each method makes the lowest H⁺ stabler than the lowest H⁻ up to the conduction edge, in all eight cells, and in HSE06 no neutral atom was stable at any of 58 sites, as measured carriers and muons imply. A hydroxyl beside two trapped electrons, which was searched after that check, is stabler than the cell's lowest H⁺ at the edge in one of them in DD-PBE0 and HISS, and in none in r²SCAN or HSE06. With no bar set, H⁻'s filled level there (at the 50 or so sites where it stood out from the valence band) was on average 27% shallower in HSE06 than a measured state that grows with H but may be OH's, and 3 to 6% deeper in HISS and DD-PBE0. Five of hydrogen's harmonic wavenumbers in crystalline ZnO and In₂O₃ were 5.3% from measured ones in r²SCAN (root mean square, with the stretches' anharmonicity taken out), which just misses our bar of 5%. HSE06's gap of amorphous InGaZnO₄ is 21% under measured ones, and DD-PBE0's and HISS's are 8 to 9% over."], "members": [{"member": "cell 1, site 117", "r²SCAN": 0.86, "HSE06": 0.68, "DD-PBE0": 0.4, "HISS": 0.34, "HSE06, relaxed": 0.64}, {"member": "cell 1, site 131", "note": "Its trapped form is shallow in r²SCAN.", "r²SCAN": 1.03, "HSE06": 0.89, "DD-PBE0": 0.62, "HISS": 0.59, "HSE06, relaxed": 0.8}, {"member": "cell 1, site 65", "note": "Its trapped form is shallow in r²SCAN.", "r²SCAN": 1.43, "HSE06": 1.12, "DD-PBE0": 0.87, "HISS": 0.75, "HSE06, relaxed": 0.99}, {"member": "cell 2, site 109", "note": "Its trapped form is shallow in r²SCAN.", "HSE06": 0.88, "DD-PBE0": 0.6, "HISS": 0.47, "HSE06, relaxed": 0.83}, {"member": "cell 2, site 64", "note": "Its trapped form is shallow in r²SCAN.", "r²SCAN": 1.14, "HSE06": 0.76, "DD-PBE0": 0.5, "HISS": 0.23, "HSE06, relaxed": 0.7}, {"member": "cell 2, site 69", "note": "Its trapped form is shallow in r²SCAN.", "r²SCAN": 0.72, "HSE06": 0.69, "DD-PBE0": 0.41, "HISS": 0.58}, {"member": "cell 3, site 117", "r²SCAN": 1.53, "DD-PBE0": 1.02, "HISS": 0.96, "HSE06, relaxed": 1.24}, {"member": "cell 3, site 134", "r²SCAN": 1.45}, {"member": "cell 3, site 68", "r²SCAN": 1.98, "HSE06": 1.81, "DD-PBE0": 1.54, "HISS": 1.44, "HSE06, relaxed": 1.75}, {"member": "cell 4, site 101", "note": "Its trapped form is shallow in r²SCAN.", "r²SCAN": 1.18, "DD-PBE0": 0.85, "HISS": 0.83}, {"member": "cell 4, site 76", "note": "Its trapped form is shallow in r²SCAN.", "r²SCAN": 1.37, "HSE06": 1.37, "DD-PBE0": 1.09, "HISS": 1.39, "HSE06, relaxed": 1.36}, {"member": "cell 4, site 77", "r²SCAN": 0.94, "HSE06": 0.89, "DD-PBE0": 0.59, "HISS": 0.68, "HSE06, relaxed": 0.87}, {"member": "cell 5, site 123", "r²SCAN": 2.08, "HSE06": 1.98, "DD-PBE0": 1.71, "HISS": 1.54, "HSE06, relaxed": 1.93}, {"member": "cell 5, site 128", "note": "Its trapped form is shallow in r²SCAN.", "r²SCAN": 1.79, "HSE06": 1.64, "DD-PBE0": 1.37, "HISS": 1.43, "HSE06, relaxed": 1.59}, {"member": "cell 5, site 148", "note": "Its trapped form is shallow in r²SCAN.", "r²SCAN": 2.04, "HSE06": 1.92, "DD-PBE0": 1.65, "HISS": 1.42, "HSE06, relaxed": 1.87}, {"member": "cell 6, site 117", "note": "Its trapped form is shallow in r²SCAN.", "r²SCAN": 0.47, "HSE06": 0.28, "DD-PBE0": 0.01, "HISS": -0.07, "HSE06, relaxed": 0.23}, {"member": "cell 6, site 152", "note": "Its trapped form is shallow in r²SCAN.", "r²SCAN": 2.13, "HSE06": 2.0, "DD-PBE0": 1.74, "HISS": 1.85, "HSE06, relaxed": 1.93}, {"member": "cell 6, site 80", "r²SCAN": 1.99, "HSE06": 1.93, "DD-PBE0": 1.65, "HISS": 1.59, "HSE06, relaxed": 1.88}]}, {"quantity": "the level (+1/−1) from the conduction edge with H⁻ alone at −1, in eV", "methods_and_checks": ["Plane-wave PAW DFT, in periodic amorphous cells of 52 to 72 metal atoms that a learned potential quenched and r²SCAN relaxed. r²SCAN found the structures, and the hybrids are single points there. DD-PBE0 has 1/ε∞ of exact exchange, and HISS is a double range-separated hybrid. \"HSE06, relaxed\" is no single point, but has each structure converged again in HSE06. At each charge DFT relaxed starting structures about the site, and for a full shell that stayed there a learned potential proposed more. The lowest form at the site was taken, which needn't be the lowest in the cell. Where hops were searched, it then settled, step by step, into any lower minimum that it reaches with its electrons kept, either over less than 0.2 eV or, if that minimum is no hop away, by a way no higher than its lowest hop. Values are for the settled form unless they say otherwise. H was searched throughout one sphere, of radius 3.5 Å about an O, so its forms lie at different places. At +1 it's a hydroxyl. At −1 it was searched as H⁻ on metal, and separately as a hydroxyl beside two electrons that metals trap within 4.2 Å of the H, and a level takes the lower of those in each method unless it says otherwise. That second search mostly began by drawing two metals together as the O between them made way, or by making room for a lone pair on any Sn, Sb or Ge. It had no learned potential, hops or settling, so how fast its form arises is unknown, and charge 0 wasn't started from it. A formation energy has the Fermi level at the conduction edge, counts O from ½O₂ and H from ½H₂ at rest, and has Kumagai and Oba's correction for a charge's images. A level (q/q′) is the Fermi level at which those charges tie. Levels are counted from the same method's conduction edge in the perfect cell, with its atoms at rest, so a negative one is in the gap and a positive one in the band. A site that has no such form, as one that traps nothing, has no value. A random sample of defects was repeated, across some tens of amorphous oxides of In or Sn with various other cations. From each method's conduction edge, 136 levels lay on average 0.53 eV higher in r²SCAN than in the RPA with G₀W₀'s edge, and 0.38 higher in HSE06 (20 and 14% of G₀W₀'s gap). DD-PBE0's and HISS's differed from the RPA's by 2 and 4% of it (root mean squares), though their gaps are 19 and 23% wider. None of those was a one-electron level, or that of a hydroxyl's own search. Shallow forms may ionise in a larger cell. Nothing that this method gives for defects in this film has been checked against measurements. Against six measured amorphous oxides with Sn or Mg, HSE06's gaps were on average 31% too narrow, and HISS's and DD-PBE0's 12 and 15% off (root mean squares). What follows is of the same method in oxides of In, Ga and Zn alone. We found no measured thermodynamic level or formation energy of this defect in an amorphous film, so those and their trends with composition are unchecked. r²SCAN and HSE06 make H a shallow donor in crystalline ZnO, In₂O₃ and β-Ga₂O₃, as H or muonium is observed to be, while DD-PBE0 and HISS put its (+1/−1) level 0.3 eV under β-Ga₂O₃'s conduction edge. In dense amorphous InGaZnO₄ each method makes the lowest H⁺ stabler than the lowest H⁻ up to the conduction edge, in all eight cells, and in HSE06 no neutral atom was stable at any of 58 sites, as measured carriers and muons imply. A hydroxyl beside two trapped electrons, which was searched after that check, is stabler than the cell's lowest H⁺ at the edge in one of them in DD-PBE0 and HISS, and in none in r²SCAN or HSE06. With no bar set, H⁻'s filled level there (at the 50 or so sites where it stood out from the valence band) was on average 27% shallower in HSE06 than a measured state that grows with H but may be OH's, and 3 to 6% deeper in HISS and DD-PBE0. Five of hydrogen's harmonic wavenumbers in crystalline ZnO and In₂O₃ were 5.3% from measured ones in r²SCAN (root mean square, with the stretches' anharmonicity taken out), which just misses our bar of 5%. HSE06's gap of amorphous InGaZnO₄ is 21% under measured ones, and DD-PBE0's and HISS's are 8 to 9% over."], "members": [{"member": "cell 1, site 117", "r²SCAN": 1.49, "HSE06": 1.43, "DD-PBE0": 1.16, "HISS": 1.09, "HSE06, relaxed": 1.38}, {"member": "cell 1, site 131", "r²SCAN": 1.74, "HSE06": 1.64, "DD-PBE0": 1.36, "HISS": 1.26, "HSE06, relaxed": 1.62}, {"member": "cell 1, site 65", "r²SCAN": 1.75, "HSE06": 1.63, "DD-PBE0": 1.36, "HISS": 1.26, "HSE06, relaxed": 1.59}, {"member": "cell 2, site 109", "r²SCAN": 1.68, "HSE06": 1.55, "DD-PBE0": 1.28, "HISS": 1.12}, {"member": "cell 2, site 64", "r²SCAN": 1.43, "HSE06": 1.19, "DD-PBE0": 0.93, "HISS": 0.58, "HSE06, relaxed": 1.16}, {"member": "cell 2, site 69", "r²SCAN": 1.53, "HSE06": 1.34, "DD-PBE0": 1.07, "HISS": 0.85}, {"member": "cell 3, site 117", "r²SCAN": 1.48, "HSE06": 1.34, "DD-PBE0": 1.07, "HISS": 0.92, "HSE06, relaxed": 1.3}, {"member": "cell 3, site 134", "r²SCAN": 1.37, "HSE06": 1.32, "DD-PBE0": 1.04, "HISS": 0.95, "HSE06, relaxed": 1.27}, {"member": "cell 3, site 68", "r²SCAN": 1.8, "HSE06": 1.63, "DD-PBE0": 1.35, "HISS": 1.18, "HSE06, relaxed": 1.57}, {"member": "cell 4, site 101", "r²SCAN": 1.27, "HSE06": 1.18, "DD-PBE0": 0.9, "HISS": 0.76}, {"member": "cell 4, site 76", "r²SCAN": 1.67, "HSE06": 1.61, "DD-PBE0": 1.32, "HISS": 1.24}, {"member": "cell 4, site 77", "r²SCAN": 1.65, "HSE06": 1.58, "DD-PBE0": 1.3, "HISS": 1.26, "HSE06, relaxed": 1.56}, {"member": "cell 5, site 123", "r²SCAN": 1.6, "HSE06": 1.53, "DD-PBE0": 1.26, "HSE06, relaxed": 1.49}, {"member": "cell 5, site 128", "r²SCAN": 1.73, "HSE06": 1.61, "DD-PBE0": 1.34, "HISS": 1.2, "HSE06, relaxed": 1.57}, {"member": "cell 5, site 148", "r²SCAN": 1.68, "HSE06": 1.59, "DD-PBE0": 1.32, "HSE06, relaxed": 1.56}, {"member": "cell 6, site 117", "r²SCAN": 1.33, "HSE06": 1.28, "DD-PBE0": 1.01, "HISS": 0.91, "HSE06, relaxed": 1.28}, {"member": "cell 6, site 152", "r²SCAN": 1.71, "HSE06": 1.62, "DD-PBE0": 1.35, "HISS": 1.26, "HSE06, relaxed": 1.57}, {"member": "cell 6, site 80", "r²SCAN": 1.85, "HSE06": 1.79, "DD-PBE0": 1.52, "HSE06, relaxed": 1.74}]}, {"quantity": "the formation energy at charge −1 with H⁻ alone, in eV", "methods_and_checks": ["Plane-wave PAW DFT, in periodic amorphous cells of 52 to 72 metal atoms that a learned potential quenched and r²SCAN relaxed. r²SCAN found the structures, and the hybrids are single points there. DD-PBE0 has 1/ε∞ of exact exchange, and HISS is a double range-separated hybrid. \"HSE06, relaxed\" is no single point, but has each structure converged again in HSE06. At each charge DFT relaxed starting structures about the site, and for a full shell that stayed there a learned potential proposed more. The lowest form at the site was taken, which needn't be the lowest in the cell. Where hops were searched, it then settled, step by step, into any lower minimum that it reaches with its electrons kept, either over less than 0.2 eV or, if that minimum is no hop away, by a way no higher than its lowest hop. Values are for the settled form unless they say otherwise. H was searched throughout one sphere, of radius 3.5 Å about an O, so its forms lie at different places. At +1 it's a hydroxyl. At −1 it was searched as H⁻ on metal, and separately as a hydroxyl beside two electrons that metals trap within 4.2 Å of the H, and a level takes the lower of those in each method unless it says otherwise. That second search mostly began by drawing two metals together as the O between them made way, or by making room for a lone pair on any Sn, Sb or Ge. It had no learned potential, hops or settling, so how fast its form arises is unknown, and charge 0 wasn't started from it. A formation energy has the Fermi level at the conduction edge, counts O from ½O₂ and H from ½H₂ at rest, and has Kumagai and Oba's correction for a charge's images. A level (q/q′) is the Fermi level at which those charges tie. Levels are counted from the same method's conduction edge in the perfect cell, with its atoms at rest, so a negative one is in the gap and a positive one in the band. A site that has no such form, as one that traps nothing, has no value. A random sample of defects was repeated, across some tens of amorphous oxides of In or Sn with various other cations. From each method's conduction edge, 136 levels lay on average 0.53 eV higher in r²SCAN than in the RPA with G₀W₀'s edge, and 0.38 higher in HSE06 (20 and 14% of G₀W₀'s gap). DD-PBE0's and HISS's differed from the RPA's by 2 and 4% of it (root mean squares), though their gaps are 19 and 23% wider. None of those was a one-electron level, or that of a hydroxyl's own search. Shallow forms may ionise in a larger cell. Nothing that this method gives for defects in this film has been checked against measurements. Against six measured amorphous oxides with Sn or Mg, HSE06's gaps were on average 31% too narrow, and HISS's and DD-PBE0's 12 and 15% off (root mean squares). What follows is of the same method in oxides of In, Ga and Zn alone. We found no measured thermodynamic level or formation energy of this defect in an amorphous film, so those and their trends with composition are unchecked. r²SCAN and HSE06 make H a shallow donor in crystalline ZnO, In₂O₃ and β-Ga₂O₃, as H or muonium is observed to be, while DD-PBE0 and HISS put its (+1/−1) level 0.3 eV under β-Ga₂O₃'s conduction edge. In dense amorphous InGaZnO₄ each method makes the lowest H⁺ stabler than the lowest H⁻ up to the conduction edge, in all eight cells, and in HSE06 no neutral atom was stable at any of 58 sites, as measured carriers and muons imply. A hydroxyl beside two trapped electrons, which was searched after that check, is stabler than the cell's lowest H⁺ at the edge in one of them in DD-PBE0 and HISS, and in none in r²SCAN or HSE06. With no bar set, H⁻'s filled level there (at the 50 or so sites where it stood out from the valence band) was on average 27% shallower in HSE06 than a measured state that grows with H but may be OH's, and 3 to 6% deeper in HISS and DD-PBE0. Five of hydrogen's harmonic wavenumbers in crystalline ZnO and In₂O₃ were 5.3% from measured ones in r²SCAN (root mean square, with the stretches' anharmonicity taken out), which just misses our bar of 5%. HSE06's gap of amorphous InGaZnO₄ is 21% under measured ones, and DD-PBE0's and HISS's are 8 to 9% over."], "members": [{"member": "cell 1, site 117", "note": "Its own metals are In2.", "HSE06": 1.46, "DD-PBE0": 1.18, "HISS": 1.06, "HSE06, relaxed": 1.41}, {"member": "cell 1, site 131", "note": "Its own metals are In2.", "r²SCAN": 1.86, "HSE06": 1.82, "DD-PBE0": 1.54, "HISS": 1.44, "HSE06, relaxed": 1.78}, {"member": "cell 1, site 65", "note": "Its own metals are In2.", "r²SCAN": 2.15, "HSE06": 2.06, "DD-PBE0": 1.79, "HISS": 1.71, "HSE06, relaxed": 2.02}, {"member": "cell 2, site 109", "note": "Its own metals are In.", "r²SCAN": 1.97, "HSE06": 1.82, "DD-PBE0": 1.54, "HISS": 1.35}, {"member": "cell 2, site 64", "note": "Its own metals are In2.", "r²SCAN": 1.53, "HSE06": 1.13, "DD-PBE0": 0.88, "HISS": 0.27, "HSE06, relaxed": 1.11}, {"member": "cell 2, site 69", "note": "Its own metals are In2.", "r²SCAN": 1.68, "HSE06": 1.59, "DD-PBE0": 1.31, "HISS": 1.18}, {"member": "cell 3, site 117", "note": "Its own metals are In2.", "r²SCAN": 1.61, "HSE06": 1.45, "DD-PBE0": 1.18, "HISS": 0.97, "HSE06, relaxed": 1.4}, {"member": "cell 3, site 134", "note": "Its own metals are In2.", "r²SCAN": 1.45, "HISS": 1.2}, {"member": "cell 3, site 68", "note": "Its own metals are In2.", "r²SCAN": 1.98, "HSE06": 1.86, "DD-PBE0": 1.59, "HISS": 1.44, "HSE06, relaxed": 1.79}, {"member": "cell 4, site 101", "note": "Its own metals are In2.", "r²SCAN": 1.31, "HSE06": 1.26, "DD-PBE0": 0.98, "HISS": 0.83}, {"member": "cell 4, site 76", "note": "Its own metals are In2.", "r²SCAN": 1.89, "HSE06": 1.87, "DD-PBE0": 1.58, "HISS": 1.54}, {"member": "cell 4, site 77", "note": "Its own metals are InSn.", "r²SCAN": 1.8, "HSE06": 1.82, "DD-PBE0": 1.53, "HISS": 1.56, "HSE06, relaxed": 1.82}, {"member": "cell 5, site 123", "note": "Its own metals are In2.", "r²SCAN": 2.08, "HSE06": 1.98, "DD-PBE0": 1.71, "HISS": 1.54, "HSE06, relaxed": 1.93}, {"member": "cell 5, site 128", "note": "Its own metals are Sn.", "r²SCAN": 2.21, "HSE06": 2.06, "DD-PBE0": 1.79, "HISS": 1.61, "HSE06, relaxed": 2.03}, {"member": "cell 5, site 148", "note": "Its own metals are In2.", "r²SCAN": 2.11, "HSE06": 1.92, "DD-PBE0": 1.65, "HISS": 1.42, "HSE06, relaxed": 1.9}, {"member": "cell 6, site 117", "note": "Its own metals are InSn.", "HSE06": 1.45, "DD-PBE0": 1.17, "HISS": 1.04, "HSE06, relaxed": 1.42}, {"member": "cell 6, site 152", "note": "Its own metals are In2.", "r²SCAN": 2.19, "HSE06": 2.17, "DD-PBE0": 1.88, "HISS": 1.85, "HSE06, relaxed": 2.12}, {"member": "cell 6, site 80", "note": "Its own metals are In2.", "r²SCAN": 1.99, "HSE06": 1.93, "DD-PBE0": 1.65, "HISS": 1.59, "HSE06, relaxed": 1.88}]}, {"quantity": "the energy at charge −1 of the hydroxyl beside trapped electrons, over H⁻'s, in eV"}, {"quantity": "the barrier of the lowest hop found at charge +1 (the proton moves to another O), in eV"}, {"quantity": "the barrier of the lowest hop found at charge −1 (H moves among the metals), in eV"}, {"quantity": "the barrier of the lowest hop found at charge −1 (from H on metal to a hydroxyl), in eV"}]}